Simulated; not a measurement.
{"material": "amorphous Zr₀.₉Ga₀.₁O₁.₉₅ on Si", "family": "amorphous insulators on silicon, germanium and other cubic channels", "design": {"channel": "Si", "host": "Zr", "guest": "Ga", "share": 0.1, "nitrogen": 0}, "what": "one periodic stack of amorphous Zr₀.₉Ga₀.₁O₁.₉₅ and Si(001), with two interfaces", "formula": "Ga4Zr34O90Si88", "method": "A stack is periodic, with two abrupt interfaces on Si(001), and has no native oxide, interlayer, hydrogen or fixed charge. The insulator has just enough extra anions to take the electrons of the faces' cut bonds. The insulator was melted and quenched between the faces by the learned potential PET-MAD, with every mass set to 25 u, under restraints that keep the channel whole, its back bonds free of anions, the anions apart and the film unpolarised. Then r²SCAN relaxed it for up to about eight steps at one k-point, with the channel's inner planes held, and lined up the two sides by the potentials at their atoms. The insulator's edges are medians over 6 cells of the glass alone, which PET-MAD quenched and r²SCAN relaxed. They are from PBE0 with 1/ε∞ of exact exchange, in one snapshot of PET-MAD's zero-point and 300 K vibrations. The channel's edges are HSE06's at r²SCAN's lattice, with the valence edge raised as spin–orbit coupling raises r²SCAN's. The code is our DFT code, but for the channel's lattice and spin–orbit shift and the glass's ε∞, which are VASP's.", "check_against_measurements": {"summary": "This method failed its check, against internal photoemission from one group on 12 channels and photoemission from seven groups on silicon. Between channels, a change in the insulator's conduction edge over the channel's valence edge was 0.68 eV off (root mean square), where 0.5 was allowed and predicting no change gives 0.70. A change of insulator was 0.69 eV off for electrons, against 0.64, and 0.87 for holes, against 0.92. Without silica, both were about twice as far off as predicting no change. Against internal photoemission, the conduction edges of insulators other than silica lay 0.5 eV too low on silicon, on average, and 0.5 eV too high on germanium. Barriers for holes were 0.7 eV too high on average, and Al₂O₃'s and HfO₂'s on silicon 0.9 to 2.3 eV too high. Nine of the alloy channels weren't compared, SiGe among them. The channel's gap, which the barrier for electrons subtracts, is unchecked, as are the density, the permittivity and the bonds.", "properties": {}}, "caveats": ["The potential feels no long-range field, and it sets where the ions near the interface end up, and so the interface's dipole. Melting eight pairs again in r²SCAN moved their mean barriers by up to 0.7 eV, and the standard errors leave that out.", "A stack has a gap if r²SCAN gives it over 0.3 eV at its one k-point. The others are averaged in, and the mean is unsound if they are the majority.", "By our own rule, a cell is partly crystallised if its cations' strongest Bragg peak is over half a perfect crystal's. Glassy ones have 0.15 to 0.4 of it, and some lie between.", "The hybrid's gaps of these glasses can miss those of real films by about 2 eV either way. Silica's is 9.9 eV against a measured 8.9 (Afanas'ev and Stesmans, 2000)."], "why_null": "On silicon, melts by this potential put the conduction edges of Al₂O₃, AlN and ZrO₂ 0.9 to 1.7 eV below those from internal photoemission, so such melts' barriers are left null where the cations are mostly Al or mostly Zr.", "against_photoemission": "This very pair wasn't compared. In the check's ZrO₂ on Si, the insulator's conduction edge over the channel's valence edge is 0.57 eV below the median of 3 series of measurements (whose values span 1.0 eV), and the barrier for holes is 0.30 eV above the median of 3 series of measurements (whose values span 0.6 eV). This design may miss by another amount.", "this_stack": {"electron_barrier_ev": null, "hole_barrier_ev": null, "r2scan_gap_at_one_k_point_ev": 1.198}, "mean_of_all_stacks": {"electron_barrier_ev": null, "hole_barrier_ev": null, "percent_with_a_gap": 100.0}, "partly_crystallised": false, "strongest_bragg_peak_of_the_cations": 0.237, "mean_atom_of_the_channel_faces": {"bonds_to_insulator_anions": 2.0, "bonds_to_insulator_cations": 0.0, "bonds_along_the_face": 0.0, "share_with_under_four_bonds": 0.0}, "largest_force_left_ev_angstrom": 0.032, "quench_ps": 13.8, "structure_from_learned_potential": {"lattice_angstrom": [[10.88, 0.0, 0.0], [0.0, 10.88, 0.0], [0.0, 0.0, 30.461]], "sites_fractional": [["Si", 0.0243, 0.0177, 0.4516], ["Si", 0.2276, 0.2315, 0.4553], ["Si", 0.0214, 0.5248, 0.4493], ["Si", 0.2326, 0.7326, 0.4429], ["Si", 0.531, 0.0154, 0.4505], ["Si", 0.7321, 0.2302, 0.446], ["Si", 0.5213, 0.5214, 0.4474], ["Si", 0.7357, 0.7281, 0.4426], ["Si", 0.1263, 0.3728, 0.4065], ["Si", 0.3753, 0.1244, 0.409], ["Si", 0.1257, 0.8801, 0.4025], ["Si", 0.3787, 0.6247, 0.4014], ["Si", 0.6262, 0.3763, 0.4027], ["Si", 0.8802, 0.1227, 0.4046], ["Si", 0.6268, 0.8755, 0.4016], ["Si", 0.8778, 0.6191, 0.4009], ["Si", 0.0007, 0.2521, 0.3592], ["Si", 0.2545, 0.0033, 0.3591], ["Si", 0.9999, 0.753, 0.3578], ["Si", 0.2505, 0.4963, 0.3587], ["Si", 0.496, 0.2495, 0.3598], ["Si", 0.7547, 0.0005, 0.358], ["Si", 0.5002, 0.752, 0.357], ["Si", 0.7504, 0.4974, 0.3568], ["Si", 0.125, 0.125, 0.3125], ["Si", 0.375, 0.375, 0.3125], ["Si", 0.125, 0.625, 0.3125], ["Si", 0.375, 0.875, 0.3125], ["Si", 0.625, 0.125, 0.3125], ["Si", 0.875, 0.375, 0.3125], ["Si", 0.625, 0.625, 0.3125], ["Si", 0.875, 0.875, 0.3125], ["Si", 0.0, 0.0, 0.2679], ["Si", 0.25, 0.25, 0.2679], ["Si", 0.0, 0.5, 0.2679], ["Si", 0.25, 0.75, 0.2679], ["Si", 0.5, 0.0, 0.2679], ["Si", 0.75, 0.25, 0.2679], ["Si", 0.5, 0.5, 0.2679], ["Si", 0.75, 0.75, 0.2679], ["Si", 0.125, 0.375, 0.2232], ["Si", 0.375, 0.125, 0.2232], ["Si", 0.125, 0.875, 0.2232], ["Si", 0.375, 0.625, 0.2232], ["Si", 0.625, 0.375, 0.2232], ["Si", 0.875, 0.125, 0.2232], ["Si", 0.625, 0.875, 0.2232], ["Si", 0.875, 0.625, 0.2232], ["Si", 0.0, 0.25, 0.1786], ["Si", 0.25, 0.0, 0.1786], ["Si", 0.0, 0.75, 0.1786], ["Si", 0.25, 0.5, 0.1786], ["Si", 0.5, 0.25, 0.1786], ["Si", 0.75, 0.0, 0.1786], ["Si", 0.5, 0.75, 0.1786], ["Si", 0.75, 0.5, 0.1786], ["Si", 0.125, 0.125, 0.1339], ["Si", 0.375, 0.375, 0.1339], ["Si", 0.125, 0.625, 0.1339], ["Si", 0.375, 0.875, 0.1339], ["Si", 0.625, 0.125, 0.1339], ["Si", 0.875, 0.375, 0.1339], ["Si", 0.625, 0.625, 0.1339], ["Si", 0.875, 0.875, 0.1339], ["Si", 0.9969, 0.0042, 0.0883], ["Si", 0.2462, 0.2517, 0.0887], ["Si", 0.0045, 0.4999, 0.0883], ["Si", 0.2513, 0.7467, 0.0881], ["Si", 0.5056, 0.998, 0.0888], ["Si", 0.748, 0.2495, 0.088], ["Si", 0.5028, 0.5021, 0.0887], ["Si", 0.7496, 0.7479, 0.0884], ["Si", 0.1263, 0.3772, 0.0404], ["Si", 0.3799, 0.1289, 0.0475], ["Si", 0.1244, 0.8768, 0.046], ["Si", 0.3836, 0.6261, 0.0418], ["Si", 0.6271, 0.3793, 0.0432], ["Si", 0.8682, 0.1246, 0.0409], ["Si", 0.6262, 0.8696, 0.0415], ["Si", 0.8821, 0.6282, 0.0445], ["Si", 0.9699, 0.2764, 0.9981], ["Si", 0.2701, 0.9874, 0.0058], ["Si", 0.9879, 0.7719, 0.9991], ["Si", 0.2855, 0.477, 0.9986], ["Si", 0.4856, 0.265, 0.0005], ["Si", 0.7693, 0.9678, 0.9954], ["Si", 0.4773, 0.7777, 0.9937], ["Si", 0.7688, 0.4941, 0.9999], ["Zr", 0.872, 0.6367, 0.6943], ["O", 0.0935, 0.755, 0.5545], ["O", 0.1046, 0.5208, 0.6187], ["Zr", 0.2135, 0.0474, 0.8978], ["O", 0.8699, 0.6666, 0.5617], ["O", 0.6812, 0.5, 0.5621], ["O", 0.0814, 0.9996, 0.7456], ["O", 0.4107, 0.177, 0.6543], ["O", 0.3761, 0.7543, 0.8191], ["Zr", 0.9047, 0.8503, 0.545], ["O", 0.3687, 0.8804, 0.9926], ["O", 0.1867, 0.9746, 0.6548], ["Zr", 0.4699, 0.8227, 0.8814], ["Zr", 0.5056, 0.3112, 0.8048], ["Zr", 0.0195, 0.3642, 0.6436], ["Zr", 0.1894, 0.6027, 0.6732], ["O", 0.8516, 0.9256, 0.8259], ["O", 0.8785, 0.3261, 0.746], ["O", 0.2337, 0.9953, 0.8261], ["Ga", 0.2045, 0.0854, 0.7757], ["Zr", 0.7426, 0.3677, 0.6957], ["O", 0.415, 0.9996, 0.9], ["Zr", 0.3438, 0.8471, 0.6506], ["O", 0.0501, 0.4639, 0.7962], ["O", 0.2932, 0.3673, 0.8007], ["O", 0.6127, 0.9489, 0.8575], ["O", 0.6291, 0.6275, 0.4663], ["O", 0.7592, 0.5369, 0.7386], ["O", 0.2926, 0.6809, 0.6185], ["O", 0.513, 0.7594, 0.9417], ["O", 0.8867, 0.9822, 0.5901], ["O", 0.6443, 0.2081, 0.6776], ["O", 0.6241, 0.0271, 0.6204], ["Zr", 0.1428, 0.3678, 0.8515], ["O", 0.9564, 0.2936, 0.8469], ["O", 0.1476, 0.2492, 0.6186], ["O", 0.5494, 0.1295, 0.7812], ["O", 0.2159, 0.0508, 0.9624], ["O", 0.7935, 0.7685, 0.4898], ["Zr", 0.0379, 0.5684, 0.5581], ["O", 0.4378, 0.3929, 0.5829], ["O", 0.7774, 0.1449, 0.8901], ["O", 0.9995, 0.2242, 0.9495], ["O", 0.5245, 0.2358, 0.8635], ["O", 0.3831, 0.368, 0.9853], ["O", 0.9512, 0.3933, 0.5787], ["O", 0.104, 0.2519, 0.7002], ["Zr", 0.5922, 0.7983, 0.7093], ["O", 0.2954, 0.7822, 0.4879], ["Zr", 0.918, 0.76, 0.8099], ["Zr", 0.0546, 0.8783, 0.6948], ["O", 0.69, 0.8426, 0.5601], ["Zr", 0.4702, 0.5634, 0.6168], ["O", 0.9735, 0.4948, 0.4989], ["O", 0.6046, 0.6773, 0.86], ["O", 0.8783, 0.2369, 0.6679], ["O", 0.2617, 0.5382, 0.7404], ["O", 0.2706, 0.2925, 0.5009], ["Zr", 0.1486, 0.3805, 0.7495], ["O", 0.0594, 0.4843, 0.6998], ["O", 0.101, 0.2191, 0.7837], ["O", 0.7291, 0.239, 0.5931], ["O", 0.1247, 0.1236, 0.4659], ["Zr", 0.1473, 0.6265, 0.9096], ["O", 0.5464, 0.1938, 0.9594], ["O", 0.488, 0.5045, 0.8147], ["Zr", 0.7947, 0.0815, 0.634], ["O", 0.8161, 0.1034, 0.7726], ["O", 0.6316, 0.1251, 0.4597], ["Zr", 0.2296, 0.1525, 0.6638], ["Zr", 0.7933, 0.3624, 0.5503], ["Ga", 0.4676, 0.4799, 0.7077], ["Zr", 0.7471, 0.6174, 0.8945], ["O", 0.6772, 0.3906, 0.8005], ["O", 0.8866, 0.8762, 0.9821], ["O", 0.1241, 0.6341, 0.4566], ["O", 0.2488, 0.5476, 0.9539], ["O", 0.9505, 0.7587, 0.7446], ["O", 0.4976, 0.7254, 0.6554], ["O", 0.8609, 0.3811, 0.9798], ["Zr", 0.5377, 0.2393, 0.6098], ["O", 0.7212, 0.5743, 0.9583], ["O", 0.7826, 0.4385, 0.8818], ["O", 0.0306, 0.9915, 0.8952], ["O", 0.2437, 0.5395, 0.8579], ["O", 0.646, 0.977, 0.726], ["O", 0.3143, 0.1294, 0.7319], ["Zr", 0.8775, 0.2947, 0.9053], ["O", 0.4883, 0.667, 0.5596], ["O", 0.4987, 0.3338, 0.7353], ["O", 0.4674, 0.4656, 0.4916], ["O", 0.5143, 0.6251, 0.7388], ["Zr", 0.6755, 0.6704, 0.5369], ["O", 0.2261, 0.7742, 0.6981], ["Zr", 0.6384, 0.6009, 0.7915], ["O", 0.9136, 0.0051, 0.684], ["Zr", 0.9477, 0.1456, 0.7327], ["O", 0.4467, 0.9327, 0.6953], ["O", 0.7167, 0.9864, 0.9455], ["O", 0.2089, 0.2196, 0.8811], ["Zr", 0.5081, 0.1146, 0.7147], ["O", 0.7837, 0.2905, 0.491], ["O", 0.8471, 0.4755, 0.6587], ["Zr", 0.3278, 0.5737, 0.8013], ["Zr", 0.8616, 0.4097, 0.8061], ["O", 0.0477, 0.4716, 0.8977], ["O", 0.5863, 0.4605, 0.6603], ["O", 0.3744, 0.8901, 0.5843], ["Zr", 0.6875, 0.9871, 0.7916], ["O", 0.5101, 0.9492, 0.4974], ["O", 0.9714, 0.9513, 0.4953], ["O", 0.3477, 0.494, 0.6648], ["O", 0.0161, 0.7193, 0.6623], ["Ga", 0.2265, 0.8293, 0.835], ["Zr", 0.5775, 0.1043, 0.9024], ["Zr", 0.286, 0.7321, 0.5501], ["O", 0.0452, 0.7119, 0.9553], ["Ga", 0.3479, 0.4162, 0.5297], ["O", 0.8215, 0.6002, 0.8209], ["Zr", 0.5374, 0.9616, 0.5629], ["Zr", 0.858, 0.9545, 0.8936], ["O", 0.7441, 0.7529, 0.6787], ["O", 0.8571, 0.7635, 0.8882], ["O", 0.6733, 0.7863, 0.7759], ["O", 0.4945, 0.1409, 0.5603], ["O", 0.0874, 0.7373, 0.832], ["O", 0.2674, 0.8023, 0.894], ["O", 0.2386, 0.5495, 0.5406]]}, "structure_after_r2scan": {"lattice_angstrom": [[10.88, 0.0, 0.0], [0.0, 10.88, 0.0], [0.0, 0.0, 30.461]], "sites_fractional": [["Si", 0.0224, 0.0185, 0.4505], ["Si", 0.2253, 0.2313, 0.4538], ["Si", 0.0218, 0.5251, 0.4482], ["Si", 0.2325, 0.7326, 0.4418], ["Si", 0.5292, 0.0171, 0.4496], ["Si", 0.7304, 0.2304, 0.445], ["Si", 0.519, 0.5218, 0.4466], ["Si", 0.7334, 0.7295, 0.442], ["Si", 0.1247, 0.3727, 0.406], ["Si", 0.3739, 0.1249, 0.4089], ["Si", 0.1246, 0.8805, 0.4024], ["Si", 0.378, 0.6251, 0.4008], ["Si", 0.6249, 0.3768, 0.4026], ["Si", 0.8787, 0.1232, 0.4043], ["Si", 0.6252, 0.8766, 0.4015], ["Si", 0.8765, 0.6201, 0.4013], ["Si", 1.0, 0.2514, 0.3586], ["Si", 0.254, 0.0032, 0.3587], ["Si", 0.9997, 0.7527, 0.3576], ["Si", 0.2497, 0.496, 0.3582], ["Si", 0.4956, 0.2491, 0.3594], ["Si", 0.754, 0.0004, 0.3576], ["Si", 0.5003, 0.7519, 0.3565], ["Si", 0.75, 0.4975, 0.3567], ["Si", 0.125, 0.125, 0.3125], ["Si", 0.375, 0.375, 0.3125], ["Si", 0.125, 0.625, 0.3125], ["Si", 0.375, 0.875, 0.3125], ["Si", 0.625, 0.125, 0.3125], ["Si", 0.875, 0.375, 0.3125], ["Si", 0.625, 0.625, 0.3125], ["Si", 0.875, 0.875, 0.3125], ["Si", 0.0, 0.0, 0.2679], ["Si", 0.25, 0.25, 0.2679], ["Si", 0.0, 0.5, 0.2679], ["Si", 0.25, 0.75, 0.2679], ["Si", 0.5, 0.0, 0.2679], ["Si", 0.75, 0.25, 0.2679], ["Si", 0.5, 0.5, 0.2679], ["Si", 0.75, 0.75, 0.2679], ["Si", 0.125, 0.375, 0.2232], ["Si", 0.375, 0.125, 0.2232], ["Si", 0.125, 0.875, 0.2232], ["Si", 0.375, 0.625, 0.2232], ["Si", 0.625, 0.375, 0.2232], ["Si", 0.875, 0.125, 0.2232], ["Si", 0.625, 0.875, 0.2232], ["Si", 0.875, 0.625, 0.2232], ["Si", 0.0, 0.25, 0.1786], ["Si", 0.25, 0.0, 0.1786], ["Si", 0.0, 0.75, 0.1786], ["Si", 0.25, 0.5, 0.1786], ["Si", 0.5, 0.25, 0.1786], ["Si", 0.75, 0.0, 0.1786], ["Si", 0.5, 0.75, 0.1786], ["Si", 0.75, 0.5, 0.1786], ["Si", 0.125, 0.125, 0.1339], ["Si", 0.375, 0.375, 0.1339], ["Si", 0.125, 0.625, 0.1339], ["Si", 0.375, 0.875, 0.1339], ["Si", 0.625, 0.125, 0.1339], ["Si", 0.875, 0.375, 0.1339], ["Si", 0.625, 0.625, 0.1339], ["Si", 0.875, 0.875, 0.1339], ["Si", 0.9964, 0.0034, 0.0884], ["Si", 0.2458, 0.2516, 0.0888], ["Si", 0.0035, 0.5004, 0.0883], ["Si", 0.2504, 0.7471, 0.0882], ["Si", 0.5043, 0.9985, 0.089], ["Si", 0.7476, 0.2492, 0.0881], ["Si", 0.502, 0.5025, 0.0887], ["Si", 0.7489, 0.7477, 0.0885], ["Si", 0.1242, 0.3762, 0.0402], ["Si", 0.3779, 0.1279, 0.0474], ["Si", 0.1222, 0.8756, 0.0457], ["Si", 0.3808, 0.6257, 0.0417], ["Si", 0.6249, 0.3777, 0.0432], ["Si", 0.8665, 0.1228, 0.0408], ["Si", 0.6236, 0.8687, 0.0416], ["Si", 0.8793, 0.6272, 0.0441], ["Si", 0.9688, 0.2731, 0.9986], ["Si", 0.2678, 0.9865, 0.0062], ["Si", 0.984, 0.7717, 0.9992], ["Si", 0.2834, 0.4752, 0.9992], ["Si", 0.4826, 0.2646, 0.001], ["Si", 0.7662, 0.9668, 0.9959], ["Si", 0.4738, 0.7774, 0.9942], ["Si", 0.7667, 0.4906, 0.0003], ["Zr", 0.8625, 0.635, 0.6943], ["O", 0.0873, 0.7546, 0.5534], ["O", 0.0967, 0.5199, 0.619], ["Zr", 0.2093, 0.044, 0.8987], ["O", 0.8643, 0.6673, 0.5606], ["O", 0.6771, 0.4991, 0.5604], ["O", 0.0728, 0.0006, 0.7454], ["O", 0.4011, 0.175, 0.6536], ["O", 0.3678, 0.7523, 0.8187], ["Zr", 0.9008, 0.8518, 0.5439], ["O", 0.3662, 0.8812, 0.9908], ["O", 0.1771, 0.9747, 0.6547], ["Zr", 0.4629, 0.8204, 0.8819], ["Zr", 0.4968, 0.3096, 0.8049], ["Zr", 0.0103, 0.3644, 0.6434], ["Zr", 0.1789, 0.6034, 0.6736], ["O", 0.8417, 0.9226, 0.8268], ["O", 0.869, 0.3248, 0.7472], ["O", 0.2279, 0.9944, 0.8258], ["Ga", 0.1958, 0.0854, 0.776], ["Zr", 0.7341, 0.3668, 0.6965], ["O", 0.4086, 0.9979, 0.9003], ["Zr", 0.3328, 0.8473, 0.6503], ["O", 0.0354, 0.4624, 0.7979], ["O", 0.2801, 0.3676, 0.8], ["O", 0.6028, 0.9457, 0.8573], ["O", 0.6262, 0.6288, 0.4653], ["O", 0.7465, 0.5358, 0.7374], ["O", 0.2822, 0.6811, 0.6188], ["O", 0.5095, 0.757, 0.9417], ["O", 0.8772, 0.9847, 0.5891], ["O", 0.6346, 0.2079, 0.6778], ["O", 0.6156, 0.027, 0.6203], ["Zr", 0.1346, 0.3635, 0.8521], ["O", 0.9502, 0.2886, 0.8484], ["O", 0.1368, 0.2477, 0.619], ["O", 0.5406, 0.128, 0.7808], ["O", 0.2115, 0.0511, 0.9628], ["O", 0.7879, 0.7706, 0.4899], ["Zr", 0.0314, 0.5677, 0.5575], ["O", 0.4302, 0.3936, 0.5826], ["O", 0.773, 0.1407, 0.8904], ["O", 0.996, 0.2198, 0.9495], ["O", 0.5209, 0.2323, 0.8629], ["O", 0.3799, 0.3663, 0.9847], ["O", 0.9434, 0.3943, 0.5788], ["O", 0.0959, 0.2553, 0.7002], ["Zr", 0.5815, 0.7975, 0.709], ["O", 0.294, 0.7819, 0.4875], ["Zr", 0.909, 0.7583, 0.8101], ["Zr", 0.0438, 0.8778, 0.6953], ["O", 0.6811, 0.8419, 0.5602], ["Zr", 0.4582, 0.5633, 0.6169], ["O", 0.9755, 0.4945, 0.4983], ["O", 0.5965, 0.6737, 0.8597], ["O", 0.8694, 0.2366, 0.6687], ["O", 0.2444, 0.5419, 0.7411], ["O", 0.2678, 0.2936, 0.4994], ["Zr", 0.1327, 0.3836, 0.7503], ["O", 0.045, 0.4869, 0.6998], ["O", 0.0909, 0.2184, 0.7837], ["O", 0.7208, 0.2393, 0.5932], ["O", 0.1228, 0.1238, 0.4653], ["Zr", 0.142, 0.6217, 0.9108], ["O", 0.5428, 0.1949, 0.9589], ["O", 0.4772, 0.5024, 0.8143], ["Zr", 0.7858, 0.0807, 0.6336], ["O", 0.8077, 0.099, 0.7722], ["O", 0.6304, 0.1257, 0.4599], ["Zr", 0.2204, 0.1523, 0.664], ["Zr", 0.7868, 0.36, 0.5497], ["Ga", 0.4607, 0.4774, 0.7072], ["Zr", 0.7392, 0.6131, 0.8945], ["O", 0.6671, 0.3892, 0.8001], ["O", 0.8839, 0.8764, 0.9805], ["O", 0.1255, 0.6331, 0.456], ["O", 0.2467, 0.5456, 0.9539], ["O", 0.9394, 0.7579, 0.7444], ["O", 0.4869, 0.7246, 0.6557], ["O", 0.8586, 0.3769, 0.9799], ["Zr", 0.5292, 0.2396, 0.61], ["O", 0.7179, 0.5673, 0.9576], ["O", 0.7789, 0.4345, 0.8805], ["O", 0.0266, 0.9854, 0.8951], ["O", 0.2336, 0.538, 0.8576], ["O", 0.6359, 0.9753, 0.7263], ["O", 0.3052, 0.1286, 0.7319], ["Zr", 0.8715, 0.2901, 0.9072], ["O", 0.4815, 0.6663, 0.5603], ["O", 0.4903, 0.3324, 0.7353], ["O", 0.4649, 0.4689, 0.4915], ["O", 0.5038, 0.6221, 0.7387], ["Zr", 0.6696, 0.6706, 0.5363], ["O", 0.2155, 0.7747, 0.6981], ["Zr", 0.6278, 0.5993, 0.7913], ["O", 0.9054, 0.0052, 0.6839], ["Zr", 0.9386, 0.1458, 0.733], ["O", 0.4371, 0.9322, 0.6947], ["O", 0.7108, 0.9841, 0.9458], ["O", 0.2043, 0.216, 0.8803], ["Zr", 0.499, 0.1132, 0.7145], ["O", 0.7824, 0.2907, 0.4903], ["O", 0.8357, 0.4746, 0.6586], ["Zr", 0.3169, 0.5731, 0.8014], ["Zr", 0.8513, 0.4058, 0.8091], ["O", 0.042, 0.4671, 0.8991], ["O", 0.5759, 0.459, 0.6593], ["O", 0.3665, 0.8895, 0.5841], ["Zr", 0.6775, 0.9846, 0.7921], ["O", 0.5054, 0.9517, 0.4969], ["O", 0.9673, 0.9532, 0.4946], ["O", 0.3369, 0.4936, 0.6659], ["O", 0.0057, 0.7198, 0.6621], ["Ga", 0.2191, 0.8285, 0.8345], ["Zr", 0.5721, 0.1022, 0.9031], ["Zr", 0.2794, 0.7332, 0.5492], ["O", 0.0406, 0.7103, 0.9553], ["Ga", 0.3436, 0.4173, 0.5285], ["O", 0.8114, 0.5979, 0.8202], ["Zr", 0.5298, 0.9613, 0.5621], ["Zr", 0.8541, 0.9494, 0.8951], ["O", 0.734, 0.7513, 0.679], ["O", 0.8517, 0.7576, 0.8874], ["O", 0.6607, 0.7846, 0.7759], ["O", 0.4888, 0.1417, 0.5603], ["O", 0.0803, 0.7384, 0.8289], ["O", 0.2596, 0.8027, 0.8934], ["O", 0.234, 0.5501, 0.541]]}, "definitions": "The barrier for holes is the channel's valence edge less the insulator's, and that for electrons is the insulator's conduction edge less the channel's. By our own rule, the glass's valence edge passes over one filled level for every 20 anions, which in oxides usually puts it 0.2 to 0.7 eV under the highest, and with nitrogen can put it further. Its conduction edge passes over up to as many empty levels that are spread over fewer than ten atoms.", "run_times": ["r²SCAN and HSE06 on the channel's crystal in our DFT code (8 atoms): 26 s on 16 vCPUs (Intel Xeon).", "melt, quench and vibrations of the glass with PET-MAD, 6 runs (103 atoms): 2,707 to 3,228 s each on 4 vCPUs (AMD EPYC).", "r²SCAN relaxation of the glass in our DFT code, 6 runs (103 atoms): 132 to 308 s each on 16 vCPUs (AMD EPYC).", "levels of the glass in our DFT code, once with HSE06 and twice with dielectric-dependent PBE0, 6 runs (103 atoms): 269 to 403 s each on 16 vCPUs (AMD EPYC, Intel Xeon).", "melt and quench of the insulator on the channel with PET-MAD, 10 runs (216 atoms): 821 to 1,651 s each on 16 vCPUs (AMD EPYC).", "r²SCAN relaxation of the stack in our DFT code, 10 runs (216 atoms): 132 to 381 s each on 16 vCPUs (AMD EPYC, Intel Xeon)."]}